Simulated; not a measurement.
{"formula": "Rb2Li2ThTe4", "space_group": "C2/m", "property": "spin–orbit splittings at the band edges", "method": {"name": "r²SCAN with spin–orbit coupling", "program": "dft", "known_error": "In our tests on 11 semiconductors with no atom heavier than tellurium, r²SCAN's split-off energies were typically 5% under the measured ones (in Carrier and Wei, arXiv:cond-mat/0403409), while its gaps are usually too narrow, and its spin splittings have had only one test against measurement (Sakano et al., arXiv:1205.3005)."}, "notes": ["The bands, and so the gap, were made self-consistent with spin–orbit coupling, with no atom moved.", "The crystal has an inversion, which with time reversal keeps every level twofold, so no band's spins are split.", "The remaining notes are on the crystal's structure and ground state.", "The gap in r²SCAN+rVV10 is typically 20 to 30% too narrow, by our tests.", "With spin–orbit coupling a gap in r²SCAN+rVV10 is usually too narrow, so it needn't be nearer the real one than the gap without."], "caution": "Some of these results are doubtful; see the notes after them.", "values": {"r²SCAN_gap_without_the_coupling_eV": 1.84, "r²SCAN_gap_with_the_coupling_eV": 1.65, "valence_top_at": "Γ", "conduction_bottom_at": "Γ", "valence_spin_splitting_meV": 0, "valence_spin_splitting_coefficient_α_eV_Å": 0, "conduction_spin_splitting_meV": 0, "conduction_spin_splitting_coefficient_α_eV_Å": 0}, "structure": {"cell": {"a": 16.739, "b": 4.603, "c": 8.503, "beta": 109.98}, "sites": [["Rb", "4i", 0.1375, 0, 0.5643], ["Li", "4i", 0.3177, 0, 0.0115], ["Th", "2a", 0, 0, 0], ["Te", "4i", 0.1973, 0, 0.1775], ["Te", "4i", 0.4835, 0, 0.2407]], "relaxed_in": "r²SCAN+rVV10", "starting_structure": "a calculated one from the Alexandria database"}, "ground_state": {"method": "r²SCAN+rVV10", "program": "dft", "energy_above_hull_meV_per_atom": 0, "magnetic_order": "none"}, "notes_on_the_results": {"notes": ["Without the coupling, the valence edge at Γ has three levels within 279 meV. With it, the second pair of levels there lies 165 meV lower than the first, and the third 492 meV lower. The closest fit to one threefold level has a split-off energy of 347 meV. That doesn't count as a value, since without the coupling another level lies only 296 meV beyond them, and may be among those pairs.", "Without the coupling, the conduction edge isn't a threefold level that lies clear of the other bands, so it gets no split-off energy."]}, "run_times": {"this_property": ["r²SCAN single point, 2 runs (9 atoms): 12 s (36 k-points) and 23 s (128 k-points) on 4 vCPUs.", "r²SCAN single point with band energies (9 atoms, 36 k-points, bands at 85 k-points): 10 s on 16 vCPUs (AMD EPYC).", "r²SCAN single point with band energies (9 atoms, 36 k-points, bands at 16 k-points): 15 s on 4 vCPUs (AMD EPYC).", "r²SCAN+SOC single point with band energies (9 atoms, 36 k-points, with a search for the band edges over many further k-points): 15 s on 16 vCPUs (AMD EPYC).", "Together these used 10 vCPU-minutes."]}}